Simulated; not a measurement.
{"formula": "Ba(BF4)2", "space_group": "C2/m", "property": "point defect", "of": {"defect": "Si on B's site"}, "method": {"name": "r²SCAN supercell at one k-point, searched from several starting structures in PBEsol, corrected for its size, and set against HSE06's band edges", "program": "VASP 6.6.1, with our DFT code for the band edges and the permittivity, and pydefect 0.10.1 for the correction", "known_error": "Twenty donors' levels were 0.15 eV from measured ones on average, but the seven deeper than 0.1 eV were 0.4 off and the worst 1.4; formation energies were 0.5 eV off for Schottky and Frenkel pairs, nearly all in halides, and a like calculation of neutral oxygen vacancies was 0.8 eV off."}, "notes": ["Charges from +1 to −3 were calculated, in a supercell of 55 atoms whose images lie 9.5 Å apart. There, at one mean-value k-point, away from Γ, VASP relaxed 19 defect structures with PBEsol, and then, with r²SCAN, the best at each charge that the defect held. A relaxation stops, often at its first step in the second functional, once it is predicted to gain under 4 meV more in the first or 8 meV in the second, and that gain is counted. One that runs out of steps may have up to 50 meV left. The size correction (after Kumagai and Oba) uses a static permittivity of 5.1 to 7.6 by axis.", "Only the nearest neighbours are listed, so longer bonds may be left out.", "The remaining notes are on the crystal's structure and ground state.", "The gap of a halide in r²SCAN is typically 25 to 35% too narrow, by our tests."], "caution": "Some of these results are doubtful; see the notes after them.", "values": {"stable_charges": null, "transition_levels": null, "formation_energy_with_fermi_level_at_valence_band_top_eV": null, "formation_energy_with_fermi_level_in_mid_gap_eV": null}, "structure": {"cell": {"a": 12.531, "b": 5.024, "c": 4.746, "beta": 111.95}, "sites": [["Ba", "2a", 0, 0, 0], ["B", "4i", 0.3481, 0, 0.2873], ["F", "4i", 0.2293, 0, 0.1421], ["F", "4i", 0.4004, 0, 0.0686], ["F", "8j", 0.1153, 0.2711, 0.5345]], "relaxed_in": "r²SCAN", "starting_structure": "a measured one from the Crystallography Open Database"}, "ground_state": {"method": "r²SCAN", "program": "our DFT code", "energy_above_hull_meV_per_atom": 0, "magnetic_order": "none"}, "notes_on_the_results": {"notes": ["The band edges are HSE06's, by our DFT code, 10.6 eV apart. Aligned by the mean electrostatic potential, HSE06's valence-band top lies 1.16 eV below r²SCAN's, and its conduction-band bottom 0.30 eV above r²SCAN's, whose gap is 9.16 eV with the supercell's settings. Unless it is said below, a deep level stays put while those edges move, so its depth changes by that edge's shift.", "The defect's levels aren't settled, since at a charge of −3 the whole cell rearranged.", "The study goes on without counting those runs of the defect, so none of the numbers below is settled. That leaves no calculated state at a charge of −3, though one there may be stable. It may lie far lower, so any formation energy below may be far too high, and any charge beyond those that were calculated is a guess. As the Fermi level rises through the gap, the defect's charge goes from +1 to −1. (+1/−1) lies 7.51 eV above the valence-band top and 3.12 eV below the conduction-band bottom. It takes more than one electron at once (negative U), and there the charge 0 lies 0.21 eV higher.", "At a charge of +1, it has 4 F at 1.56 Å, where B had 4 F at 1.39 to 1.42 Å. At a charge of −1, it has 4 F at 1.68 to 1.92 Å, where B had 4 F at 1.39 to 1.42 Å, and lies 0.5 Å off the site, and one F atom has moved 1.4 Å off its site.", "Formation energy, not settled: 0.11 eV with the Fermi level in mid-gap (−5.20 eV at the valence-band top and −0.81 eV at the conduction-band bottom), under the conditions of growth that favour the defect most, with chemical potentials, counted from the elements at 0 K, of −0.44 eV for Si and 0.00 eV for B, in equilibrium with elemental B, solid SiF₄ from the Materials Project and solid BaSiF₆ from the Materials Project. Where the energy is below zero, the defect would form until it had moved the Fermi level.", "At a charge of −1 the defect can capture a hole from the valence-band top, which frees 7.30 eV. Its luminescence isn't settled, since its levels aren't, so these numbers are only for information. The atoms then move, by 6.4 amu^½ Å in mass-weighted distance, and give 2.37 eV to phonons, so the emission peaks at 4.93 eV. Of that relaxation, 0.74 eV is the correction for the cell's size, mostly for the ions' polarisation beyond it. The motion and its forces are only those within the cell. By the forces that set off that motion, the phonons' mean energy is 60 meV, and so the Huang–Rhys factor is 40. That makes the band 0.89 eV wide at half its height in the cold, and 0.98 eV at 300 K. The two states' parabolas cross 2.6 eV up, which is the classical barrier to capture without light. Any error in HSE06's gap passes into these energies. This capture is at the level (0/−1), 7.30 eV above the valence-band top and 3.32 eV below the conduction-band bottom. That isn't among the levels above, since the state at a charge of 0 misses being stable by 0.21 eV where it comes nearest. In that state, with one unpaired electron and 50% of the atoms' spin on one Si, it has 4 F at 1.62 to 1.70 Å, where B had 4 F at 1.39 to 1.42 Å, and lies 0.3 Å off the site, and one F atom has moved 0.9 Å off its site.", "At a charge of −1 and −3 at least one starting structure didn't settle, or rearranged the whole cell, and is left out.", "These further numbers aren't settled. A state at a charge of −3 isn't counted, since the whole cell rearranged. If it is counted, then by r²SCAN's own states, at +1, 0, −1, −2 and −3, (−1/−3) lies 0.73 eV below the conduction-band bottom."]}, "run_times": {"this_property": ["Our DFT code, r²SCAN single point (11 atoms, 64 k-points): 7 s on 4 vCPUs (AMD EPYC).", "Our DFT code, HSE06 single point with band energies (11 atoms, 32 k-points, bands at 1 k-point): 20 s on 16 vCPUs (AMD EPYC).", "Our DFT code, r²SCAN single point with band energies (11 atoms, 147 k-points, bands at 4 k-points): 12 s on 4 vCPUs (AMD EPYC).", "Our DFT code, r²SCAN DFPT Γ-point phonons, permittivity and Born charges with their ground state (11 atoms, 64 k-points, further k-points of its own for the field's response): 14 s on 16 vCPUs (AMD EPYC).", "pydefect, finite-size charge corrections, 24 runs: 2 to 3 s each on 4 vCPUs, summing to 53 s.", "Its runs, timed or not, include those on the perfect crystal, and any on an element, but not those behind its hull of competing phases."]}}